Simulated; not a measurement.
{"formula": "LiNb3Rh4Bi4", "space_group": "I-42m", "property": "refractive index and optical absorption", "method": {"name": "r²SCAN by independent particles, moved to HSE06's gap, without excitons, local fields, phonons or spin–orbit coupling", "program": "dft", "known_error": "In our tests on 54 crystals with direct gaps over 1.2 eV, it missed the refractive index measured below the gap by 3% on average, while Abbe numbers were about a quarter too high, and absorption near the edge was often only half the measured."}, "notes": ["If p, d or f levels of Bi form a band edge, spin–orbit coupling mixes them, which can brighten a weak or forbidden transition, though not one that parity forbids.", "The onsets share the error of HSE06's gap. In our tests on 13 compounds of Ru, Rh or Os without moments, to which it gave under 2.3 eV, HSE06's gap was always wider than the measured one, by 0.35 eV on average."], "caution": "Some of these results are doubtful; see the notes after them.", "structure": {"cell": {"a": 6.294, "c": 12.488}, "sites": [["Li", "2a", 0, 0, 0], ["Nb", "2b", 0, 0, 0.5], ["Nb", "4d", 0, 0.5, 0.25], ["Rh", "8i", 0.2309, 0.2309, 0.3688], ["Bi", "4c", 0, 0.5, 0], ["Bi", "4e", 0, 0, 0.2331]], "relaxed_in": "r²SCAN", "starting_structure": "a calculated one from the Open Quantum Materials Database"}, "values": {"refractive_index_at_long_wavelengths": 4.36, "electronic_permittivity": 19.0, "refractive_index_at_589_nm": 6.53, "refractive_index_at_589_nm_by_polarisation": {"across c": 6.66, "along c": 6.25}, "birefringence_at_long_wavelengths": 0.02, "birefringence_at_589_nm": 0.411, "abbe_number": null, "onset_of_direct_absorption_at_1_per_μm_eV": 1.54, "onset_above_band_gap_eV": 0.58, "onset_of_direct_absorption_at_10_per_μm_eV": 1.94, "direct_absorption_at_589_nm_per_μm": 34, "efficiency_of_an_ideal_solar_cell_0.5_μm_thick_by_direct_absorption_percent": 16.7}, "ground_state": {"method": "r²SCAN", "program": "dft", "energy_above_hull_meV_per_atom": 0, "magnetic_order": "none"}, "notes_on_the_results": {"notes": ["Every transition is moved up by 0.39 eV, which makes the least direct gap 1.48 eV, as in HSE06. The band gap in HSE06 is 0.96 eV, and without phonons nothing is absorbed between the two.", "The transition across r²SCAN's least direct gap, at Γ, is forbidden or nearly so: its Kane energy 2|p|²/m is under 0.01 eV. The first transition at that point whose mean Kane energy is 1 eV or more lies 0.98 eV higher.", "The polarisations' onsets lie close together: their spread, from where one reaches 1 per μm to where all do, is 0.07 eV.", "Up to 8 eV, the mean ε₂, smoothed by 0.1 eV, has a peak of 38 at 2.7 eV.", "Light of 589 nm lies above the direct gap, so the index there is the real part of a complex one, which we haven't tested and which can change fast with the wavelength. The mean index rises by 0.1118 from 656 to 486 nm, for an Abbe number of 49.1, which doesn't count, since the crystal absorbs at or near those wavelengths.", "Sunlight (AM1.5G) offers 50.7 mA/cm² above the band gap of 0.96 eV, of which a film 500 nm thick on a mirror, with no reflection at its front, absorbs 27.8 by direct transitions. With only the radiative loss of a perfect absorber with that gap, a film's efficiency would be 16.7%. With so indirect a gap a real film also absorbs with a phonon's help, as silicon does, and could be far more efficient.", "Spin–orbit coupling, which is left out, narrows the least direct gap by 0.08 eV, and may move the onsets by as much.", "The remaining notes are on the crystal's structure and ground state.", "Spin–orbit coupling narrows the gap in r²SCAN little, if at all. In our tests on such compounds of Pb, Bi or Po, that gap was typically 20 to 30% narrower than HSE06's, which may itself be too wide."]}, "run_times": {"this_property": ["HSE06 single point with band energies, 2 runs (12 atoms, 75 k-points): 20 s (bands at 1 k-point) and 80 s (bands at 4 k-points) on 16 vCPUs.", "r²SCAN single point with independent-particle optics (12 atoms, 147 k-points, 168 bands, k·p interpolation between the k-points): 2.4 min on 4 vCPUs (Intel Xeon).", "r²SCAN single point with independent-particle optics (12 atoms, 147 k-points, 1 k-point for the optics, 53 empty bands): 51 s on 4 vCPUs (Intel Xeon).", "Together these used 40 vCPU-minutes."]}}